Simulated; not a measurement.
{"formula": "ScPd8Cu2", "space_group": "C2/m", "property": "orbital make-up of the electronic states", "method": {"name": "r²SCAN, with Löwdin's projections of the states", "program": "our DFT code", "known_error": "In our tests on 61 crystals, our DFT code and VASP agreed within 0.05 eV on a centre and 1 point on a share nine times in ten, but another choice of orbitals often changes a share by 10 to 60% of itself, and typically moves a centre by 0.1 eV, or by 0.3 for an early metal's d and 0.7 for a metal's p."}, "notes": ["Our DFT code projects the states on free atoms' orbitals, made orthogonal by Löwdin's method, and our own script averages over energy, so counts and shares are approximate.", "A shell's centre is the mean energy of the middle 80% of its filled states, over all its element's atoms, and its marks are the means around their 10% and 90% points. Its count includes its share of the bonds, so a formally empty shell has one too.", "Energies are from the Fermi level, and states are counted down to −12 eV, or −17 for Sc 3d. A shell may have gaps between its marks, so its centre is a mean and needn't be a level. Weight in a distant band can pull a mark far out, and the centre too.", "Densities of states are of both spins, and are converged to about 5%, except beside narrow peaks and in dips. Those at the Fermi level are averaged over about 0.1 eV, so beside a steep edge they take in its tail.", "The rest of the states lies in shells that aren't named, such as most elements' outer s, or in no orbital, as between the atoms. Most metals' empty p shells aren't projected on, so their neighbours' counts and shares take in part of that weight.", "The d shell of Sc is wide enough to take in part of the neighbours' states, so its weight in the filled states and at the Fermi level can be too high."], "values": {"filled_shells": {"Sc 3d": {"electrons_per_atom": 1.6, "centre_eV": -2.73, "lower_mark_eV": -4.6, "upper_mark_eV": -0.8}, "Pd 4d": {"electrons_per_atom": 9.4, "centre_eV": -2.59, "lower_mark_eV": -4.5, "upper_mark_eV": -0.6}, "Cu 3d": {"electrons_per_atom": 9.8, "centre_eV": -2.05, "lower_mark_eV": -3.7, "upper_mark_eV": -0.8}}, "states_at_the_fermi_level_per_eV_per_atom": 0.61, "mean_states_per_eV_per_atom_in_ranges_from_the_fermi_level": {"−1.5 to 0 eV": 1.7, "−0.3 to 0 eV": 1.05, "0 to 0.3 eV": 0.41, "0 to 1.5 eV": 0.35}, "shares_at_the_fermi_level_percent": {"Pd 4d": 77, "Cu 3d": 6, "Sc 3d": 3, "the rest": 15}, "states_at_the_fermi_level_per_eV_per_atom_of_its_element": {"Sc 3d": 0.17, "Pd 4d": 0.65, "Cu 3d": 0.19}}, "structure": {"cell": {"a": 13.814, "b": 3.945, "c": 6.193, "beta": 107.04}, "sites": [["Sc", "2a", 0, 0, 0], ["Pd", "4i", 0.0974, 0, 0.4622], ["Pd", "4i", 0.1828, 0, 0.9176], ["Pd", "4i", 0.358, 0, 0.8016], ["Pd", "4i", 0.4526, 0, 0.2713], ["Cu", "4i", 0.2727, 0, 0.3612]], "relaxed_in": "r²SCAN", "starting_structure": "a calculated one from the Alexandria database"}, "ground_state": {"method": "r²SCAN", "program": "our DFT code", "energy_above_hull_meV_per_atom": 24, "magnetic_order": "none"}, "notes_on_the_results": {"notes": ["Within 1.5 eV of the Fermi level the density of states, per eV and atom and averaged over about 0.1 eV, is highest (2.39) at the lower end of that range. Within 1.5 eV of the Fermi level it is lowest (0.21) at +0.40 eV."]}, "run_times": {"this_property": ["Our DFT code, r²SCAN single point with density of states (11 atoms, 486 k-points, 3,179-point k-mesh for the density of states): 87 s on 16 vCPUs (AMD EPYC)."]}}